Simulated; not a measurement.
{"formula": "InIrO4", "space_group": "I4_1md", "property": "magnetic ordering temperature, exchange couplings and magnons", "method": {"name": "r²SCAN linear response, with a classical Monte Carlo", "program": "The DFT code and UppASD 6.0.2"}, "notes": ["These values belong to the calculated collinear order, which may well not be the real one, and another order would have others.", "The spins are turned slightly, with all the electrons free to relax, and the energy is mapped on E = −Σ J e·e over pairs of unit vectors, so a positive J favours parallel spins.", "The Curie–Weiss temperature is much rougher than an ordering temperature, and can have the wrong sign where couplings compete.", "A coupling's neighbours are the number of such pairs that an atom of its first site has, on average.", "An element's sites are numbered as they come in the structure.", "The values leave out spin–orbit coupling.", "The remaining notes are on the crystal's structure and ground state.", "Without a U, r²SCAN can turn an insulating oxide or halide with moments into a metal.", "The magnetic orders were compared without spin–orbit coupling, which is strong on Ir, and can change which is lowest.", "r²SCAN can give a metal moments that are too large, or that the real one lacks, and can choose the wrong order."], "caution": "Some of these results are doubtful; see the notes after them.", "values": {"neel_temperature_K": 215, "mean_field_temperature_K": 367, "curie_weiss_temperature_K": -426, "model_keeps_the_order": true, "magnon_bandwidth_meV": 151, "fastest_magnon_speed_km_per_s": 54, "slowest_magnon_speed_km_per_s": 25, "mean_spins_with_what_they_induce_μB": {"Ir": 1.34}, "chief_couplings": [{"pair": "Ir–Ir", "distance_Å": 3.67, "neighbours": 4, "spins": "opposed", "J_meV": -25.8}, {"pair": "Ir–Ir", "distance_Å": 5.68, "neighbours": 8, "spins": "parallel", "J_meV": -1.8}, {"pair": "Ir–Ir", "distance_Å": 6.58, "neighbours": 2, "spins": "parallel", "J_meV": 3.3}, {"pair": "Ir–Ir", "distance_Å": 6.58, "neighbours": 2, "spins": "parallel", "J_meV": -0.4}]}, "structure": {"cell": {"a": 6.583, "c": 6.524}, "sites": [["In", "4a", 0, 0, 0], ["Ir", "4a", 0, 0, 0.4911], ["O", "8b", 0, 0.1869, 0.2666], ["O", "8b", 0, 0.1999, 0.7312]], "relaxed_in": "r²SCAN", "starting_structure": "a calculated one from the Alexandria database"}, "ground_state": {"method": "r²SCAN", "program": "dft", "energy_above_hull_meV_per_atom": 65, "magnetic_order": "antiferromagnetic"}, "notes_on_the_results": {"notes": ["An oxide or a halide without a gap is often a false metal, whose couplings can be far from the real crystal's.", "In this calculation it is a metal. The moment on O1 (0.14 μB) counts as induced, and not as a spin. Induced moments are by Hirshfeld's partitioning.", "All of one atom's couplings add up to: Ir +94.9 meV. In such a sum each counts as positive where it favours this order. The model fades them out between 12 and 24 Å, and each sum is of the faded ones, though the chief couplings are given whole. In the model, parallel spins lie 103 meV per spin above this order, with the structure held.", "In the model this order is stable against every small turn, so no spiral, canting or other order lies lower.", "The magnons are from linear spin-wave theory without anisotropy. The higher magnons would be broadened by the electrons' spin flips.", "The response is on a k-mesh of 729 points, with a smearing of 0.1 eV.", "A metal's distant couplings converge slowly. In our test on 142 metals of up to 16 atoms, by the force theorem, a k-mesh 1.5 times as fine, with the couplings faded out by 36 Å, changed the mean-field temperature by a median 1%. It changed those stiffnesses and magnon speeds that we would give as values by a median 3%, and one in ten by over 14%, and it reversed the order's stability against small turns in 9 of the metals.", "The remaining notes are on the crystal's structure and ground state.", "Another structure of this formula, one from OQMD in space group P2_1/c, lies 40 meV per atom below the crystal.", "Spin–orbit coupling takes the ground state's density of states at the Fermi level from 0.06 to 0.08 per eV per atom.", "By the formula's charges, its Ir has four 5d electrons, and in an octahedron spin–orbit coupling usually leaves such an ion with no moment (J = 0). So the real crystal may well have no moments on Ir, and no order of them. In our tests K₂OsBr₆ and Ba₂YIrO₆ kept their moments even with the coupling, though both are really non-magnetic (Warzanowski et al., doi:10.1103/PhysRevB.108.125120, 2023; and Hammerath et al., arXiv:1707.06027, 2017)."]}, "run_times": {"this_property": ["r²SCAN single point (12 atoms, 5×5×5 k-mesh, spin-polarised, light settings): 15 s on 4 vCPUs (AMD EPYC).", "r²SCAN single point with exchange couplings (12 atoms, 9×9×9 k-mesh, spin-polarised): 8.6 min on 8 vCPUs (Intel Xeon).", "UppASD, classical Heisenberg Monte Carlo temperature scan with the model's ground state and spin waves (2 spins and 814 couplings per cell, supercells of some thousands of spins): 5.4 min on 2 vCPUs (AMD EPYC).", "Together these used 81 vCPU-minutes."]}}